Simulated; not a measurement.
{"series": "The residual resistivity of Al (fcc) with H between the sites", "what_changes": "their number", "about": "These values are gathered from the members' own records, and the series may have further members that aren't given here. A pair of members is compared in the methods that have both. The methods disagree on it if two put it in opposite orders, each by more than any stated margin, and it's otherwise too close to tell if one is within that margin. Signs are counted likewise. A percentage is null where the mean size is within the margin. Agreement between methods doesn't show that they're right.", "quantities": [{"quantity": "the residual resistivity, in µΩ·cm", "methods_and_checks": ["The Kubo–Greenwood formula on plane-wave DFT in VASP, with our own extrapolation from an added scattering rate η to none, in three random supercells of about 200 sites, with their atoms at rest after relaxations by a learned potential and then PBEsol. That potential alone chose the place between the sites. The cells' scatter leaves a value unsure by several per cent or more, in all the methods alike, so close members' order is unsure. We didn't calculate whether a crystal would hold so much disorder. We compared about 680 of our results with about 3 defects for each 100 sites, in PBEsol, with the dilute limit by another method and program, which they needn't match exactly. In hosts with ample carriers, about 530 defects with no spin gave a median of 0.99 times that limit, with four fifths between 0.78 and 1.22 times, and all between 0.3 and 2.5. Another 70 weak scatterers, whose limit is under 5 µΩ·cm, gave 0.8 to 2.3 times, and 34 that were run with spin 0.2 to 1.9. In semimetals and other hosts with few carriers, 46 gave 0.1 to 3.3 times. That leaves out the cases that we call unresolved and ten whose guests lay in another place, and no larger amount was compared. The functionals share these errors, so their spread is no bound on them. This method narrowly passed its lab check on crystals. r²SCAN (or PBEsol, for three with moments) was off by a factor of 1.32 on average, where our limit for passing is 1.35, against the measured residual resistivities of 21 crystals with 2 to 26% of vacancies or solutes. It gave 0.6 to 1.3 times the measured value, but 3.5 times for one nitride whose perfect crystal is unstable. It put in the right order all ten pairs that differ only in amount, and whose measured values differ by over 20%. None had interstitials or exchanged atoms, and none was of NiAl, TiN, Ru, Mo, Rh or Ir."], "members": [{"member": "2.9 for each 100 of all its sites", "r²SCAN": 2.6, "PBEsol": 2.3, "LDA": 2.2}, {"member": "5.8 for each 100 of all its sites", "r²SCAN": 4.8, "PBEsol": 4.2, "LDA": 4.1}, {"member": "12.0 for each 100 of all its sites", "r²SCAN": 9.0, "PBEsol": 7.5, "LDA": 7.1}], "agreement": {"margin": 2.0, "all methods": {"on_each_member's_sign": {"agree": 3, "disagree": 0}, "on_each_pair's_order": {"agree": 2, "disagree": 0, "too_close_to_tell": 1}}, "PBEsol against r²SCAN": {"on_each_member's_sign": {"agree": 3, "disagree": 0}, "on_each_pair's_order": {"agree": 2, "disagree": 0, "too_close_to_tell": 1}, "mean_difference": -0.8, "mean_absolute_difference_as_percent_of_the_mean_size": 14.6, "mean_absolute_difference_in_changes_between_members_as_percent_of_their_mean_size": 18.7}, "LDA against r²SCAN": {"on_each_member's_sign": {"agree": 3, "disagree": 0}, "on_each_pair's_order": {"agree": 2, "disagree": 0, "too_close_to_tell": 1}, "mean_difference": -1.0, "mean_absolute_difference_as_percent_of_the_mean_size": 18.3, "mean_absolute_difference_in_changes_between_members_as_percent_of_their_mean_size": 23.4}}}]}